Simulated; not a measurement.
{"formula": "ZrRhPd", "space_group": "Cm", "property": "plasma frequency and Fermi velocity", "method": {"name": "r²SCAN", "program": "The DFT code and BoltzTraP2 26.3.1", "known_error": "In our tests on 28 metals, its plasma frequencies missed the measured ones by 13% in the median and were mostly too high, most of all in the magnets Fe and FeSn, at 1.7 and 2.6 times the measured."}, "notes": ["BoltzTraP2 interpolated the bands from 573 irreducible k-points. The sums over the Fermi surface are at 300 K, without spin–orbit coupling. The plasma frequency is Drude's, unscreened. All electrons are taken to have one mean free path λ, which isn't calculated. Correlations that make electrons heavier are left out."], "values": {"plasma_frequency_eV": 3.93, "rms_fermi_velocity_1e5_m_per_s": 4.86, "resistivity_times_mean_free_path_1e-16_ohm_m2": 16.5, "lowest_plasma_frequency_eV": 3.49, "highest_plasma_frequency_eV": 4.61, "resistivity_times_mean_free_path_along_best_axis_1e-16_ohm_m2": 12.3, "resistivity_times_mean_free_path_along_worst_axis_1e-16_ohm_m2": 20.3}, "structure": {"cell": {"a": 8.653, "b": 4.153, "c": 5.602, "beta": 101.03}, "sites": [["Zr", "2a", 0, 0, 0], ["Zr", "2a", 0.2888, 0, 0.6046], ["Rh", "2a", 0.3186, 0, 0.1015], ["Rh", "2a", 0.6416, 0, 0.7972], ["Pd", "2a", 0.6446, 0, 0.2984], ["Pd", "2a", 0.9678, 0, 0.4826]], "relaxed_in": "r²SCAN", "starting_structure": "a calculated one from the Alexandria database"}, "ground_state": {"method": "r²SCAN", "program": "dft", "energy_above_hull_meV_per_atom": 51, "magnetic_order": "none"}, "notes_on_the_results": {"notes": ["The plasma frequency is 4.61 eV at 20° from c, 3.60 at 5° from [101] and 3.49 along b, with a root mean square of 3.93. On their own k-mesh, these sums have 0.41 states per eV and atom at the Fermi level.", "The resistivity times λ is 12.3 × 10⁻¹⁶ Ω m² at 19° from c, 19.4 along b and 20.3 at 19° from the normal to the bc plane, with a harmonic mean of 16.5."]}, "run_times": {"this_property": ["r²SCAN single point with band energies (6 atoms, 480 k-points, bands at 224 k-points): 54 s on 4 vCPUs (Intel Xeon).", "r²SCAN single point with band energies, 2 runs (6 atoms, 480 k-points): 12 s (bands at 573 k-points) and 22 s (bands at 320 k-points) on 16 vCPUs.", "BoltzTraP2, band interpolation and Boltzmann transport, 2 runs (6 atoms, 3 bands): 5 s (224 irreducible k-points) and 7 s (573 irreducible k-points) on 4 vCPUs (AMD EPYC).", "Together these used 13 vCPU-minutes."]}}